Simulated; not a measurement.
{"formula": "Ta14NbMo", "space_group": "Cmmm", "property": "electric field gradients and quadrupole couplings", "method": {"name": "r²SCAN", "program": "dft", "known_error": "In our tests on 74 crystals, 83 quadrupole couplings of various elements lay typically 10% from the measured ones, and within 25% four times in five, though small ones can be far off."}, "notes": ["The gradients are for atoms at rest. Vzz is the tensor's principal value of largest size. A coupling is the size of eQVzz/h, for the isotope's tabulated quadrupole moment Q (Stone, IAEA, INDC(NDS)-0833, 2021). A site's number counts its element's sites in the structure's order.", "Spin–orbit coupling is left out, which can move the gradients at and beside Ta. In our tests it moved some heavy elements' by next to nothing, and Bi's in Bi₂Se₃ by over half."], "caution": "Some of these results are doubtful; see the notes after them.", "structure": {"cell": {"a": 6.591, "b": 9.331, "c": 9.299}, "sites": [["Ta", "2a", 0, 0, 0], ["Ta", "2b", 0.5, 0, 0], ["Ta", "4e", 0.25, 0.25, 0], ["Ta", "4f", 0.25, 0.25, 0.5], ["Ta", "8n", 0, 0.2517, 0.2466], ["Ta", "8o", 0.246, 0, 0.2574], ["Nb", "2c", 0.5, 0, 0.5], ["Mo", "2d", 0, 0, 0.5]], "relaxed_in": "r²SCAN", "starting_structure": "a calculated one from the Alexandria database"}, "values": {"sites": {"Ta1": {"Vzz_1e21_V_per_m2": null}, "Ta2": {"Vzz_1e21_V_per_m2": 2.17, "asymmetry": 0.45, "isotope": "181Ta", "quadrupole_coupling_size_MHz": 166, "highest_NQR_line_MHz": 34.8}, "Ta3": {"Vzz_1e21_V_per_m2": -3.8, "asymmetry": 0.16, "isotope": "181Ta", "quadrupole_coupling_size_MHz": 292, "highest_NQR_line_MHz": 62.3}, "Ta4": {"Vzz_1e21_V_per_m2": 5.26, "asymmetry": 0.55, "isotope": "181Ta", "quadrupole_coupling_size_MHz": 403, "highest_NQR_line_MHz": 83.7}, "Ta5": {"Vzz_1e21_V_per_m2": null}, "Ta6": {"Vzz_1e21_V_per_m2": 2.57, "asymmetry": 0.73, "isotope": "181Ta", "quadrupole_coupling_size_MHz": 197, "highest_NQR_line_MHz": 39.8}, "Nb": {"Vzz_1e21_V_per_m2": 1.46, "asymmetry": 0.35, "Vzz_axis": "along c", "isotope": "93Nb", "quadrupole_coupling_size_MHz": 11.3, "highest_NQR_line_MHz": 1.87}, "Mo": {"Vzz_1e21_V_per_m2": -1.16, "asymmetry": 0.79, "isotope": "95Mo", "quadrupole_coupling_size_MHz": 0.618, "highest_NQR_line_MHz": 0.169}}}, "ground_state": {"method": "r²SCAN", "program": "dft", "energy_above_hull_meV_per_atom": 15, "magnetic_order": "none"}, "notes_on_the_results": {"notes": ["In 10²¹ V/m², Vzz comes out as −1.47 (asymmetry 0.73) at Ta1 and +0.63 (asymmetry 0.02) at Ta5. That isn't given as a value, since it changes much with the k-points.", "At Nb, a coarser mesh of k-points changes the gradient by 17%.", "By Löwdin's projections, Nb's d orbitals hold 4.48 electrons, and dxy + dx²−y² − (dxz + dyz)/2 − dz² is −0.03, with z along the axis of Vzz. These counts move charge from anions to cations, so they compare only between sites with like neighbours, and to about 0.03 electron. A positive imbalance makes Vzz more positive, but uneven p orbitals, which aren't counted, often outweigh it.", "At Ta2, Ta3, Ta4, Ta6 and Mo, a coarser mesh of k-points may change the gradient by up to a quarter, or by 0.04 × 10²¹ V/m² where it is small."]}, "run_times": {"this_property": ["r²SCAN single point with electric field gradients, 2 runs (16 atoms): 22 s (360 k-points) and 26 s (847 k-points) on 16 vCPUs (AMD EPYC).", "r²SCAN single point (16 atoms, 800 k-points): 51 s on 16 vCPUs (AMD EPYC).", "Together these used 26 vCPU-minutes."]}}